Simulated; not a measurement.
{"formula": "Mg6SeS5", "space_group": "C2/m", "property": "point defect", "of": {"defect": "interstitial H"}, "method": {"name": "DD-RSH-CAM supercell at one k-point, with the atoms held where r²SCAN left them after a search in PBEsol, and corrected for its size", "program": "VASP 6.6.1, with our DFT code for the band gap and the permittivities, and pydefect 0.10.1 for the correction", "known_error": "This sort of defect wasn't checked systematically, but donors' levels deeper than 0.1 eV were 0.4 eV from measured ones on average, and anion vacancies' 0.2 eV."}, "notes": ["Charges from +1 to −1 were calculated, in a supercell of 48 atoms whose images lie 9.8 Å apart. There, at one mean-value k-point, away from Γ, VASP relaxed twelve defect structures with PBEsol, and then, with r²SCAN, the best at each charge that the defect held. A relaxation stops, often at its first step in the second functional, once it is predicted to gain under 4 meV more in the first or 8 meV in the second, and that gain is counted. One that runs out of steps may have up to 50 meV left. The size correction (after Kumagai and Oba) uses a static permittivity of 15.3.", "VASP then ran DD-RSH-CAM on four of the defect's structures and on the perfect cell, with the atoms held. Those are the states that were stable in r²SCAN or might become so, and the hybrid hasn't tested any other charge. The valence-band top is the perfect cell's highest level, moved by r²SCAN's step from its k-point to the true top, and the gap of 4.1 eV is DD-RSH-CAM's by our DFT code. DD-RSH-CAM's share of exact exchange falls from 100% at short range to 20% at long range, which is the inverse of the crystal's electronic permittivity, and is half way between at 0.4 Å.", "Only its likeliest places were calculated, so a lower one may have been missed. Only the nearest neighbours are listed, so longer bonds may be left out.", "The remaining notes are on the crystal's structure and ground state.", "The gap in r²SCAN is typically 20 to 30% too narrow, by our tests."], "caution": "Some of these results are doubtful; see the notes after them.", "structure": {"cell": {"a": 6.43, "b": 11.138, "c": 6.428, "beta": 109.47}, "sites": [["Mg", "4i", 0.2568, 0, 0.7463], ["Mg", "8j", 0.245, 0.3293, 0.7475], ["Se", "2a", 0, 0, 0], ["S", "2d", 0, 0.5, 0.5], ["S", "4g", 0, 0.3336, 0], ["S", "4h", 0, 0.1667, 0.5]], "relaxed_in": "r²SCAN", "starting_structure": "a calculated one from the Alexandria database"}, "values": {"host_band_gap_eV": 4.13, "stable_charges": [1, -1], "transition_levels": [{"charges": "+1/-1", "above_valence_band_eV": 3.0, "below_conduction_band_eV": 1.13}]}, "ground_state": {"method": "r²SCAN", "program": "our DFT code", "energy_above_hull_meV_per_atom": 9, "magnetic_order": "none"}, "notes_on_the_results": {"notes": ["As the Fermi level rises through the gap, the defect's charge goes from +1 to −1. (+1/−1) lies 3.00 eV above the valence-band top and 1.13 eV below the conduction-band bottom. It takes more than one electron at once (negative U), and there the charge 0 lies 0.60 eV higher.", "Counting from the valence-band top, the study from r²SCAN's energies, in HSE06's gap of 3.5 eV, has (+1/0) at 2.60 eV; (0/−1) unsettled at 2.70 eV. That puts (+1/0) 0.94 eV below HSE06's conduction-band bottom. That study's energy at a charge of 0 isn't plain r²SCAN's, whose self-interaction tends to spread a carrier. The trapped electron's energy is taken from its orbital, as calculated in the same structure without that carrier. Not all of that study's levels are settled.", "At a charge of +1, it has 1 S at 1.40 Å. At a charge of −1, it has 4 Mg at 1.92 to 2.15 Å.", "With self-interaction taken out, the study in r²SCAN traps an electron 0.94 eV from the conduction-band bottom, at a charge of 0. Methods can differ by half an eV or more on such a carrier, even on one structure."]}, "run_times": {"this_property": ["Our DFT code, r²SCAN DFPT permittivity and Born charges with their ground state (12 atoms, 36 k-points, further k-points of its own for the field's response): 26 s on 16 vCPUs (AMD EPYC).", "Our DFT code, RPA@r²SCAN dielectric matrix at one q-point with its ground state (12 atoms, 3 k-points, 905 empty bands, 150 eV screening cutoff): 12 s on 16 vCPUs (AMD EPYC).", "Our DFT code, DD-RSH-CAM single point (12 atoms, 3×3×3 k-mesh): 24 s on 16 vCPUs (AMD EPYC).", "Our DFT code, DD-RSH-CAM's screened stand-in single point with band energies (12 atoms, 3×3×3 k-mesh, bands at 3 k-points): 45 s on 16 vCPUs (AMD EPYC).", "Our DFT code, r²SCAN single point (12 atoms, 36 k-points): 8 s on 4 vCPUs (AMD EPYC).", "Our DFT code, HSE06 single point with band energies (12 atoms, 3×3×3 k-mesh, bands at 3 k-points): 40 s on 16 vCPUs (AMD EPYC).", "Our DFT code, r²SCAN single point with band energies (12 atoms, 100 k-points, bands at 4 k-points): 9 s on 4 vCPUs (AMD EPYC).", "Our DFT code, r²SCAN DFPT Γ-point phonons, permittivity and Born charges with their ground state (12 atoms, 36 k-points, further k-points of its own for the field's response): 37 s on 16 vCPUs (AMD EPYC).", "pydefect, finite-size charge corrections, 18 runs: 1 to 3 s each on 4 vCPUs, summing to 42 s.", "Its runs, timed or not, include those on the perfect crystal, and the semilocal search for the defect's structures."]}}